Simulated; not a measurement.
{"formula": "Ba2Te3O8", "space_group": "C2/c", "property": "band gap under pressure", "method": {"name": "r²SCAN+rVV10, from cells of slightly less and more volume with the shape and atoms relaxed, at 0 K", "program": "dft", "known_error": "In our tests of r²SCAN on nine mostly stiff crystals without moments, the gap's dE/d ln V was on average 1.0 eV from the measured one and its dE/dP 7 meV per GPa, though a soft crystal's error per GPa can be many times that."}, "notes": ["The slopes leave out spin–orbit coupling, which can change them.", "The remaining notes are on the crystal's structure and ground state.", "The gap in r²SCAN+rVV10 is typically 20 to 30% too narrow, by our tests."], "caution": "Some of these results are doubtful; see the notes after them.", "values": {"gap_slope_with_pressure_meV_per_GPa": null, "gap_slope_with_log_volume_eV": null, "least_direct_gap_slope_with_log_volume_eV": null, "hydrostatic_bulk_modulus_GPa": 12.9}, "structure": {"cell": {"a": 14.74, "b": 6.309, "c": 13.724, "beta": 98.93}, "sites": [["Ba", "8f", 0.2248, 0.1301, 0.3528], ["Te", "4e", 0, 0.8442, 0.25], ["Te", "8f", 0.1183, 0.0955, 0.084], ["O", "8f", 0.0522, 0.0245, 0.3496], ["O", "8f", 0.1219, 0.1225, 0.6843], ["O", "8f", 0.1738, 0.3016, 0.1693], ["O", "8f", 0.2202, 0.021, 0.5394]], "relaxed_in": "r²SCAN+rVV10", "starting_structure": "a guess, made by putting other elements into another crystal's structure, and relaxing or resizing it with learned potentials"}, "ground_state": {"method": "r²SCAN+rVV10", "program": "dft", "energy_above_hull_meV_per_atom": 96, "band_gap_eV": 4.0, "band_gap_with_spin_orbit_eV": 3.98, "magnetic_order": "none"}, "notes_on_the_results": {"notes": ["With 2% less and more volume (steps of 0.02 in ln V), and the shape and atoms relaxed, the pressure changes by +0.25 and −0.27 GPa, which is a bulk modulus of 12.9 GPa. Each 1% of volume changes a by −0.01%, b by 0.84% and c by 0.14%, and the angles too.", "The r²SCAN+rVV10 gap changes by −68 meV when squeezed and by +59 meV when stretched. Those make no single slope. The squeezed side alone gives a dE/d ln V of 3.39 eV and the stretched side 2.93, and neither counts as a result.", "The least direct gap changes by −70 meV when squeezed and by +60 meV when stretched. Those make no single slope. The squeezed side alone gives a dE/d ln V of 3.48 eV and the stretched side 3.01, and neither counts as a result."]}, "run_times": {"this_property": ["r²SCAN+rVV10 relaxation in a fixed cell, 9 runs (26 atoms, 72 k-points): from 38 s (6 steps) to 2.0 min (7 steps) on 16 vCPUs, summing to 10 min.", "r²SCAN+rVV10 single point with band energies, 3 runs (26 atoms, 16 k-points, bands at 29 k-points): 24 to 32 s each on 16 vCPUs (Intel Xeon), summing to 80 s.", "Together these used 3.1 vCPU-hours."]}}